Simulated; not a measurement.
{"formula": "Sb2S3", "space_group": "C2/m", "property": "point defect", "of": {"defect": "Te on Sb's site", "site": ["Sb", "4i", 0.0068, 0, 0.2928]}, "method": {"name": "r²SCAN+rVV10 supercell at one k-point, searched from several starting structures in PBEsol, corrected for its size, and set against HSE06's band edges", "program": "VASP 6.6.1, with our DFT code for the band edges and the permittivity, and pydefect 0.10.1 for the correction", "known_error": "Twenty donors' levels were 0.15 eV from measured ones on average, but the seven deeper than 0.1 eV were 0.4 off and the worst 1.4; formation energies were 0.5 eV off for Schottky and Frenkel pairs, nearly all in halides, and a like calculation of neutral oxygen vacancies was 0.8 eV off."}, "notes": ["Charges from +1 to −3 were calculated, in a supercell of 50 atoms whose images lie 9.5 Å apart. There, at one mean-value k-point, away from Γ, VASP relaxed 21 defect structures with PBEsol, and then, with r²SCAN+rVV10, the best at each charge that the defect held. A relaxation stops, often at its first step in the second functional, once it is predicted to gain under 4 meV more in the first or 8 meV in the second, and that gain is counted. One that runs out of steps may have up to 50 meV left. The size correction (after Kumagai and Oba) uses a static permittivity of 7 to 92 by axis. Of two sites it is on the one that is lowest at a charge of +1, by 0.07 eV in PBEsol. Its other charges were started only there, and on another site its levels may differ.", "Only the nearest neighbours are listed, so longer bonds may be left out.", "The remaining notes are on the crystal's structure and ground state.", "The gap in r²SCAN+rVV10 is typically 20 to 30% too narrow, by our tests."], "caution": "The crystal's structure or ground state is in some doubt; see the notes after the results.", "values": {"host_band_gap_eV": 1.76, "stable_charges": [1, -1, -3], "transition_levels": [{"charges": "+1/-1", "above_valence_band_eV": 1.0, "below_conduction_band_eV": 0.76}, {"charges": "-1/-3", "above_valence_band_eV": 1.24, "below_conduction_band_eV": 0.52}], "formation_energy_with_fermi_level_at_valence_band_top_eV": {"+1": -0.14, "-1": 1.86, "-2": 3.23, "-3": 4.35}, "formation_energy_with_fermi_level_in_mid_gap_eV": 0.74, "growth_for_these_energies": {"favours_the_defect": "most", "chemical_potentials_from_elements_at_0_K_eV": {"Te": 0.0, "Sb": -0.46}, "in_equilibrium_with": ["elemental Te", "solid SbS₂ (structure by analogy)"]}, "capture_of_a_carrier": {"charge_before": -3, "captures": "hole", "zero_phonon_line_eV": 1.12, "relaxation_energy_eV": 0.31, "mean_phonon_energy_meV": 22, "huang_rhys_factor": 14.2, "classical_barrier_to_nonradiative_capture_eV": 0.53, "emission_peak_if_radiative_eV": 0.81, "emission_width_at_300_K_eV": 0.31}}, "structure": {"cell": {"a": 14.374, "b": 3.793, "c": 9.482, "beta": 97.82}, "sites": [["Sb", "4i", 0.0068, 0, 0.2928], ["Sb", "4i", 0.2461, 0, 0.6832], ["S", "4i", 0.1509, 0, 0.1715], ["S", "4i", 0.3533, 0, 0.5034], ["S", "4i", 0.4301, 0, 0.1468]], "relaxed_in": "r²SCAN+rVV10", "starting_structure": "a guess, made by putting other elements into another crystal's structure, and relaxing or resizing it with learned potentials"}, "ground_state": {"method": "r²SCAN+rVV10", "program": "our DFT code", "energy_above_hull_meV_per_atom": 41, "magnetic_order": "none"}, "notes_on_the_results": {"notes": ["Aligned by the mean electrostatic potential, HSE06's valence-band top lies 0.26 eV below r²SCAN+rVV10's, and its conduction-band bottom 0.16 eV above r²SCAN+rVV10's, whose gap is 1.34 eV with the supercell's settings. These values leave out spin–orbit coupling, which narrows the ground state's gap by 0.04 eV. Unless it is said below, a deep level stays put while those edges move, so its depth changes by that edge's shift.", "The level (+1/−1) takes more than one electron at once (negative U), and there the charge 0 lies 0.13 eV higher with its electron self-trapped (and its self-interaction taken out). The level (−1/−3) takes more than one electron at once (negative U), and there the charge −2 lies 0.12 eV higher.", "At a charge of +1, it has 3 S at 2.40 to 2.43 Å, where Sb had 3 S at 2.51 Å. At a charge of −1, it has 3 S at 2.51 to 2.75 Å, where Sb had 3 S at 2.51 Å, and lies 1.1 Å off the site. At a charge of −3, it has 2 S at 2.60 to 2.65 Å and 1 Sb at 2.90 Å, where Sb had 3 S at 2.51 Å (of which 1 S is now 3.37 Å away), and lies 1.5 Å off the site, and 2 S atoms have moved 0.8 to 0.9 Å away from the defect's site.", "At a charge of −3 the defect can capture a hole from the valence-band top, which frees 1.12 eV. The atoms then move, by 4.3 amu^½ Å in mass-weighted distance, and give 0.31 eV to phonons, so the emission peaks at 0.81 eV. Of that relaxation, 0.04 eV is the correction for the cell's size, mostly for the ions' polarisation beyond it. The motion and its forces are only those within the cell. By the forces that set off that motion, the phonons' mean energy is 22 meV, and so the Huang–Rhys factor is 14. That makes the band 0.19 eV wide at half its height in the cold, and 0.31 eV at 300 K. The two states' parabolas cross 0.53 eV up, which is the classical barrier to capture without light. Any error in HSE06's gap passes into these energies. This capture is at the level (−2/−3), 1.12 eV above the valence-band top and 0.64 eV below the conduction-band bottom. That isn't among the levels above, since the state at a charge of −2 misses being stable by 0.12 eV where it comes nearest. In that state, with one unpaired electron and 41% of the atoms' spin on one Te, it has 3 S at 2.61 to 3.11 Å and 1 Sb at 3.07 Å, where Sb had 3 S at 2.51 Å, and lies 1.3 Å off the site, and 2 S atoms have moved 0.8 Å away from the defect's site. Stiff modes rule the phonons' mean energy, so the Huang–Rhys factor is a lower bound. In our tests in GaN, this method's emission peaks were 0.15 to 0.9 eV too low.", "With the Fermi level at the valence-band top, the formation energy is 0.99 eV at a charge of 0. By these runs that charge is never stable.", "With the Fermi level less than 0.14 eV above the valence-band top, or less than 0.31 eV below the conduction-band bottom, its energy is below zero, so it would form until it had pushed the Fermi level back.", "The remaining notes are on the crystal's structure and ground state.", "Started from a learned potential's guess instead, DFT relaxes the crystal into another form, with space group C2/m and 24.91 Å³ per atom, which is 13 meV per atom lower.", "The crystal lies 41 meV per atom above another structure of this formula, one from the Materials Project in space group Pnma."]}, "run_times": {"this_property": ["Our DFT code, r²SCAN single point, 2 runs (10 atoms): 8 s (40 k-points) and 14 s (144 k-points) on 4 vCPUs (AMD EPYC).", "Our DFT code, r²SCAN single point with band energies (10 atoms, 40 k-points, bands at 98 k-points): 8 s on 16 vCPUs (AMD EPYC).", "Our DFT code, r²SCAN single point with band energies, 4 runs (10 atoms): from 8 s (40 k-points, bands at 10 k-points) to 21 s (80 k-points, bands at 4 k-points) on 4 vCPUs (AMD EPYC), summing to 55 s.", "Our DFT code, HSE06 single point with band energies (10 atoms, 60 k-points, bands at 6 k-points): 2.8 min on 16 vCPUs (AMD EPYC).", "Our DFT code, r²SCAN DFPT Γ-point phonons, permittivity and Born charges with their ground state (10 atoms, 108 k-points, further k-points of its own for the field's response): 50 s on 16 vCPUs (AMD EPYC).", "Our DFT code, r²SCAN DFPT Γ-point phonons with their ground state (10 atoms, 432 k-points): 79 s on 16 vCPUs (AMD EPYC).", "pydefect, finite-size charge corrections, 29 runs: 2 to 4 s each on 4 vCPUs (AMD EPYC), summing to 89 s.", "Its runs, timed or not, include those on the perfect crystal, and any on an element, but not those behind its hull of competing phases."]}}